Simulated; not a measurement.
{"material": "amorphous ErYO₃ on GaN", "family": "amorphous insulators on GaN and silicon carbide", "design": {"channel": "GaN", "host": "Y", "guest": "Er", "share": 0.5, "nitrogen": 0}, "what": "one periodic stack of amorphous ErYO₃ and GaN(0001), with two interfaces", "formula": "Er21Ga120Y21H18N120O72", "method": "Quenched from the melt with the learned potential PET-MAD, and partly relaxed in r²SCAN (our DFT code) with the channel's inner planes held. The barriers use this stack's line-up, HSE06 edges for the channel, and dielectric-dependent PBE0 edges for the vibrating glass. The channel is two mirrored halves, whose backs are capped with hydrogen and face each other across a gap.", "check_against_measurements": {"summary": "Barriers for holes were compared with 18 photoemission values from three groups, mostly of simple oxides on GaN. A change of insulator within one group's values was 0.63 eV off, against 1.03 eV for predicting no change, but among the metal oxides alone it was hardly better than predicting no change. Barriers for electrons failed the same check (1.6 eV off, no better than no change), and oxynitrides, the interface's own dipole and the other properties are unchecked.", "properties": {"barrier for holes": {"bar": "missed, with an error in a change of 0.63 eV, where 0.5 was allowed and predicting no change gives 1.03", "least_change_taken_as_resolved": "0.65 eV"}}, "failed": {"barrier for electrons": "an error in a change of 1.63 eV, against a bar of 0.50 and 1.60 for predicting no change"}}, "known_limit": "Against 12 measured cases on GaN and SiC, ten of this method's conduction edges were within about 0.8 eV, as often high as low. MgO's was about 3 eV too low, and that of an oxide of Al and Ti 1.5 eV too high. So a change in the barrier for electrons between insulators was no better than predicting none. Where our DFT code holds a lanthanide's 4f shell in the core, it uses pslibrary's PAW files with an added f projector. That projector was set by agreement with VASP, so a repeat in VASP isn't wholly independent.", "caveats": ["The learned potential treated Er as Y. DFT has Er with its 4f shell in the core, so the edges leave out any 4f levels.", "By our own rule, a cell is partly crystallised if its cations' strongest Bragg peak is over half a perfect crystal's. Glassy ones have 0.15 to 0.4 of it, and some lie between.", "The hybrid's gaps of these glasses can miss those of real films by about 2 eV either way. Silica's is 9.9 eV against a measured 8.9 (Afanas'ev and Stesmans, 2000), and MgO's barriers on GaN are 2.3 eV for holes and 0.1 for electrons, against a measured 1.2 and 2.8 (Supardan and colleagues, 2019)."], "quench_ps": 13.8, "partly_crystallised": false, "strongest_bragg_peak_of_the_cations": 0.319, "barriers_ev": {"electrons": 1.617, "holes": 0.65}, "r2scan_gap_at_one_k_point_ev": 2.272, "largest_force_left_ev_angstrom": 0.25, "structure_from_learned_potential": {"lattice_angstrom": [[9.567, 5.524, 0.0], [-9.567, 5.524, 0.0], [0.0, 0.0, 48.698]], "sites_fractional": [["Ga", 0.9934, 0.491, 0.5752], ["Ga", 0.17, 0.8299, 0.5766], ["Ga", 0.0058, 0.0049, 0.5798], ["Ga", 0.1715, 0.3339, 0.5767], ["Ga", 0.3342, 0.6661, 0.569], ["Ga", 0.3345, 0.1571, 0.5781], ["Ga", 0.5062, 0.5015, 0.5751], ["Ga", 0.6693, 0.8315, 0.5783], ["Ga", 0.5026, 0.9988, 0.5771], ["Ga", 0.6691, 0.3358, 0.5676], ["Ga", 0.8409, 0.6751, 0.5764], ["Ga", 0.8335, 0.1644, 0.5786], ["N", 0.1628, 0.6585, 0.5623], ["N", 0.3363, 0.9955, 0.5629], ["N", 0.1735, 0.168, 0.5638], ["N", 0.3379, 0.5004, 0.5625], ["N", 0.5035, 0.8327, 0.5629], ["N", 0.4977, 0.329, 0.5625], ["N", 0.6714, 0.6685, 0.5628], ["N", 0.8347, 0.9993, 0.5646], ["N", 0.6699, 0.1674, 0.563], ["N", 0.834, 0.5055, 0.5612], ["N", 0.0078, 0.8399, 0.5636], ["N", 0.001, 0.3279, 0.5633], ["Ga", 0.1648, 0.6662, 0.5219], ["Ga", 0.3336, 0.9997, 0.5232], ["Ga", 0.1669, 0.1657, 0.5238], ["Ga", 0.3332, 0.4981, 0.522], ["Ga", 0.5027, 0.835, 0.5224], ["Ga", 0.497, 0.3319, 0.522], ["Ga", 0.668, 0.6678, 0.523], ["Ga", 0.8344, 0.9999, 0.5241], ["Ga", 0.6676, 0.1646, 0.5222], ["Ga", 0.8351, 0.5031, 0.5214], ["Ga", 0.0014, 0.8356, 0.5235], ["Ga", 0.9999, 0.3316, 0.5233], ["N", 0.0, 0.5, 0.5097], ["N", 0.1667, 0.8333, 0.5097], ["N", 0.0, 0.0, 0.5097], ["N", 0.1667, 0.3333, 0.5097], ["N", 0.3333, 0.6667, 0.5097], ["N", 0.3333, 0.1667, 0.5097], ["N", 0.5, 0.5, 0.5097], ["N", 0.6667, 0.8333, 0.5097], ["N", 0.5, 0.0, 0.5097], ["N", 0.6667, 0.3333, 0.5097], ["N", 0.8333, 0.6667, 0.5097], ["N", 0.8333, 0.1667, 0.5097], ["Ga", 0.0, 0.5, 0.4695], ["Ga", 0.1667, 0.8333, 0.4695], ["Ga", 0.0, 0.0, 0.4695], ["Ga", 0.1667, 0.3333, 0.4695], ["Ga", 0.3333, 0.6667, 0.4695], ["Ga", 0.3333, 0.1667, 0.4695], ["Ga", 0.5, 0.5, 0.4695], ["Ga", 0.6667, 0.8333, 0.4695], ["Ga", 0.5, 0.0, 0.4695], ["Ga", 0.6667, 0.3333, 0.4695], ["Ga", 0.8333, 0.6667, 0.4695], ["Ga", 0.8333, 0.1667, 0.4695], ["N", 0.1667, 0.6667, 0.4563], ["N", 0.3333, 1.0, 0.4563], ["N", 0.1667, 0.1667, 0.4563], ["N", 0.3333, 0.5, 0.4563], ["N", 0.5, 0.8333, 0.4563], ["N", 0.5, 0.3333, 0.4563], ["N", 0.6667, 0.6667, 0.4563], ["N", 0.8333, 1.0, 0.4563], ["N", 0.6667, 0.1667, 0.4563], ["N", 0.8333, 0.5, 0.4563], ["N", 0.0, 0.8333, 0.4563], ["N", 1.0, 0.3333, 0.4563], ["Ga", 0.1667, 0.6667, 0.4162], ["Ga", 0.3333, 1.0, 0.4162], ["Ga", 0.1667, 0.1667, 0.4162], ["Ga", 0.3333, 0.5, 0.4162], ["Ga", 0.5, 0.8333, 0.4162], ["Ga", 0.5, 0.3333, 0.4162], ["Ga", 0.6667, 0.6667, 0.4162], ["Ga", 0.8333, 1.0, 0.4162], ["Ga", 0.6667, 0.1667, 0.4162], ["Ga", 0.8333, 0.5, 0.4162], ["Ga", 0.0, 0.8333, 0.4162], ["Ga", 1.0, 0.3333, 0.4162], ["N", 0.0, 0.5, 0.403], ["N", 0.1667, 0.8333, 0.403], ["N", 0.0, 0.0, 0.403], ["N", 0.1667, 0.3333, 0.403], ["N", 0.3333, 0.6667, 0.403], ["N", 0.3333, 0.1667, 0.403], ["N", 0.5, 0.5, 0.403], ["N", 0.6667, 0.8333, 0.403], ["N", 0.5, 0.0, 0.403], ["N", 0.6667, 0.3333, 0.403], ["N", 0.8333, 0.6667, 0.403], ["N", 0.8333, 0.1667, 0.403], ["Ga", 0.0, 0.5, 0.3628], ["Ga", 0.1667, 0.8333, 0.3628], ["Ga", 0.0, 0.0, 0.3628], ["Ga", 0.1667, 0.3333, 0.3628], ["Ga", 0.3333, 0.6667, 0.3628], ["Ga", 0.3333, 0.1667, 0.3628], ["Ga", 0.5, 0.5, 0.3628], ["Ga", 0.6667, 0.8333, 0.3628], ["Ga", 0.5, 0.0, 0.3628], ["Ga", 0.6667, 0.3333, 0.3628], ["Ga", 0.8333, 0.6667, 0.3628], ["Ga", 0.8333, 0.1667, 0.3628], ["N", 0.1667, 0.6667, 0.3497], ["N", 0.3333, 1.0, 0.3497], ["N", 0.1667, 0.1667, 0.3497], ["N", 0.3333, 0.5, 0.3497], ["N", 0.5, 0.8333, 0.3497], ["N", 0.5, 0.3333, 0.3497], ["N", 0.6667, 0.6667, 0.3497], ["N", 0.8333, 1.0, 0.3497], ["N", 0.6667, 0.1667, 0.3497], ["N", 0.8333, 0.5, 0.3497], ["N", 0.0, 0.8333, 0.3497], ["N", 1.0, 0.3333, 0.3497], ["H", 0.3333, 1.0, 0.3287], ["H", 0.1667, 0.1667, 0.3287], ["H", 0.3333, 0.5, 0.3287], ["H", 0.5, 0.8333, 0.3287], ["H", 0.6667, 0.6667, 0.3287], ["H", 0.6667, 0.1667, 0.3287], ["H", 0.8333, 0.5, 0.3287], ["H", 0.0, 0.8333, 0.3287], ["H", 1.0, 0.3333, 0.3287], ["Ga", 0.9972, 0.5013, 0.0001], ["Ga", 0.1658, 0.8327, 0.0066], ["Ga", 0.9956, 0.999, 0.9998], ["Ga", 0.1643, 0.3322, 0.9993], ["Ga", 0.3308, 0.6624, 0.9972], ["Ga", 0.3279, 0.1649, 0.9984], ["Ga", 0.4986, 0.4986, 0.0002], ["Ga", 0.6601, 0.8304, 0.9966], ["Ga", 0.503, 0.0009, 0.9952], ["Ga", 0.6683, 0.337, 0.0008], ["Ga", 0.8308, 0.666, 0.9993], ["Ga", 0.8314, 0.167, 0.0068], ["N", 0.1675, 0.6662, 0.0132], ["N", 0.3355, 0.0009, 0.0116], ["N", 0.1629, 0.1644, 0.013], ["N", 0.3301, 0.4976, 0.013], ["N", 0.4961, 0.8324, 0.0112], ["N", 0.4955, 0.3287, 0.0131], ["N", 0.6657, 0.669, 0.0127], ["N", 0.8268, 0.9963, 0.0128], ["N", 0.6638, 0.1665, 0.0133], ["N", 0.8339, 0.5034, 0.0143], ["N", 0.9989, 0.8342, 0.0136], ["N", 0.9986, 0.3346, 0.0138], ["Ga", 0.1677, 0.6651, 0.0537], ["Ga", 0.3362, 0.0025, 0.053], ["Ga", 0.1668, 0.1668, 0.0529], ["Ga", 0.3333, 0.5001, 0.0528], ["Ga", 0.4996, 0.8332, 0.0516], ["Ga", 0.4991, 0.3331, 0.053], ["Ga", 0.6664, 0.6672, 0.0527], ["Ga", 0.8318, 0.9973, 0.0536], ["Ga", 0.6644, 0.1664, 0.0537], ["Ga", 0.8335, 0.5008, 0.0535], ["Ga", 0.9983, 0.833, 0.0539], ["Ga", 0.0016, 0.3349, 0.054], ["N", 0.0, 0.5, 0.0665], ["N", 0.1667, 0.8333, 0.0665], ["N", 0.0, 0.0, 0.0665], ["N", 0.1667, 0.3333, 0.0665], ["N", 0.3333, 0.6667, 0.0665], ["N", 0.3333, 0.1667, 0.0665], ["N", 0.5, 0.5, 0.0665], ["N", 0.6667, 0.8333, 0.0665], ["N", 0.5, 0.0, 0.0665], ["N", 0.6667, 0.3333, 0.0665], ["N", 0.8333, 0.6667, 0.0665], ["N", 0.8333, 0.1667, 0.0665], ["Ga", 0.0, 0.5, 0.1067], ["Ga", 0.1667, 0.8333, 0.1067], ["Ga", 0.0, 0.0, 0.1067], ["Ga", 0.1667, 0.3333, 0.1067], ["Ga", 0.3333, 0.6667, 0.1067], ["Ga", 0.3333, 0.1667, 0.1067], ["Ga", 0.5, 0.5, 0.1067], ["Ga", 0.6667, 0.8333, 0.1067], ["Ga", 0.5, 0.0, 0.1067], ["Ga", 0.6667, 0.3333, 0.1067], ["Ga", 0.8333, 0.6667, 0.1067], ["Ga", 0.8333, 0.1667, 0.1067], ["N", 0.1667, 0.6667, 0.1198], ["N", 0.3333, 1.0, 0.1198], ["N", 0.1667, 0.1667, 0.1198], ["N", 0.3333, 0.5, 0.1198], ["N", 0.5, 0.8333, 0.1198], ["N", 0.5, 0.3333, 0.1198], ["N", 0.6667, 0.6667, 0.1198], ["N", 0.8333, 1.0, 0.1198], ["N", 0.6667, 0.1667, 0.1198], ["N", 0.8333, 0.5, 0.1198], ["N", 0.0, 0.8333, 0.1198], ["N", 1.0, 0.3333, 0.1198], ["Ga", 0.1667, 0.6667, 0.16], ["Ga", 0.3333, 1.0, 0.16], ["Ga", 0.1667, 0.1667, 0.16], ["Ga", 0.3333, 0.5, 0.16], ["Ga", 0.5, 0.8333, 0.16], ["Ga", 0.5, 0.3333, 0.16], ["Ga", 0.6667, 0.6667, 0.16], ["Ga", 0.8333, 1.0, 0.16], ["Ga", 0.6667, 0.1667, 0.16], ["Ga", 0.8333, 0.5, 0.16], ["Ga", 0.0, 0.8333, 0.16], ["Ga", 1.0, 0.3333, 0.16], ["N", 0.0, 0.5, 0.1731], ["N", 0.1667, 0.8333, 0.1731], ["N", 0.0, 0.0, 0.1731], ["N", 0.1667, 0.3333, 0.1731], ["N", 0.3333, 0.6667, 0.1731], ["N", 0.3333, 0.1667, 0.1731], ["N", 0.5, 0.5, 0.1731], ["N", 0.6667, 0.8333, 0.1731], ["N", 0.5, 0.0, 0.1731], ["N", 0.6667, 0.3333, 0.1731], ["N", 0.8333, 0.6667, 0.1731], ["N", 0.8333, 0.1667, 0.1731], ["Ga", 0.0, 0.5, 0.2133], ["Ga", 0.1667, 0.8333, 0.2133], ["Ga", 0.0, 0.0, 0.2133], ["Ga", 0.1667, 0.3333, 0.2133], ["Ga", 0.3333, 0.6667, 0.2133], ["Ga", 0.3333, 0.1667, 0.2133], ["Ga", 0.5, 0.5, 0.2133], ["Ga", 0.6667, 0.8333, 0.2133], ["Ga", 0.5, 0.0, 0.2133], ["Ga", 0.6667, 0.3333, 0.2133], ["Ga", 0.8333, 0.6667, 0.2133], ["Ga", 0.8333, 0.1667, 0.2133], ["N", 0.1667, 0.6667, 0.2265], ["N", 0.3333, 1.0, 0.2265], ["N", 0.1667, 0.1667, 0.2265], ["N", 0.3333, 0.5, 0.2265], ["N", 0.5, 0.8333, 0.2265], ["N", 0.5, 0.3333, 0.2265], ["N", 0.6667, 0.6667, 0.2265], ["N", 0.8333, 1.0, 0.2265], ["N", 0.6667, 0.1667, 0.2265], ["N", 0.8333, 0.5, 0.2265], ["N", 0.0, 0.8333, 0.2265], ["N", 1.0, 0.3333, 0.2265], ["H", 0.3333, 1.0, 0.2474], ["H", 0.1667, 0.1667, 0.2474], ["H", 0.3333, 0.5, 0.2474], ["H", 0.5, 0.8333, 0.2474], ["H", 0.6667, 0.6667, 0.2474], ["H", 0.6667, 0.1667, 0.2474], ["H", 0.8333, 0.5, 0.2474], ["H", 0.0, 0.8333, 0.2474], ["H", 1.0, 0.3333, 0.2474], ["O", 0.6428, 0.6904, 0.6815], ["Er", 0.6564, 0.8012, 0.8566], ["Y", 0.9831, 0.1521, 0.8761], ["O", 0.5202, 0.9944, 0.6136], ["Y", 0.5048, 0.3226, 0.9406], ["O", 0.1359, 0.8042, 0.8547], ["O", 0.5041, 0.4944, 0.9629], ["Er", 0.7001, 0.718, 0.7659], ["O", 0.0414, 0.4447, 0.7528], ["O", 0.7752, 0.5147, 0.6573], ["O", 0.472, 0.6604, 0.7585], ["O", 0.3391, 0.0439, 0.6834], ["Er", 0.7522, 0.5005, 0.8142], ["O", 0.3183, 0.6358, 0.9603], ["Y", 0.1262, 0.0357, 0.7549], ["O", 0.4362, 0.8291, 0.6621], ["O", 0.9914, 0.6088, 0.7123], ["Er", 0.9585, 0.8144, 0.8725], ["Y", 0.1599, 0.8355, 0.7075], ["O", 0.9618, 0.3799, 0.6619], ["O", 0.4162, 0.6784, 0.8496], ["O", 0.0046, 0.5097, 0.9633], ["Er", 0.3246, 0.2198, 0.7016], ["Y", 0.6383, 0.4921, 0.8789], ["O", 0.9101, 0.2695, 0.8513], ["O", 0.1309, 0.8225, 0.7578], ["Y", 0.4588, 0.7276, 0.6983], ["Er", 0.6554, 0.9619, 0.6457], ["O", 0.1057, 0.8176, 0.664], ["O", 0.9338, 0.1873, 0.7939], ["O", 0.3002, 0.6088, 0.9035], ["Er", 0.8344, 0.8269, 0.9339], ["O", 0.5309, 0.3992, 0.7937], ["O", 0.6589, 0.8131, 0.8076], ["O", 0.4846, 0.9406, 0.8889], ["O", 0.868, 0.9375, 0.7562], ["Y", 0.3828, 0.9285, 0.7607], ["O", 0.8977, 0.2134, 0.7186], ["O", 0.3473, 0.0953, 0.7472], ["O", 0.8753, 0.0224, 0.6648], ["O", 0.9311, 0.4606, 0.6102], ["Er", 0.8494, 0.5166, 0.9364], ["O", 0.9747, 0.9921, 0.9628], ["O", 0.0031, 0.5654, 0.8077], ["O", 0.3627, 0.8499, 0.7199], ["O", 0.6303, 0.1357, 0.6636], ["O", 0.8625, 0.6982, 0.6139], ["Er", 0.8552, 0.0058, 0.7104], ["Er", 0.4794, 0.633, 0.9345], ["O", 0.0251, 0.0414, 0.6164], ["Er", 0.0482, 0.9806, 0.6582], ["O", 0.6622, 0.3568, 0.9094], ["Er", 0.0415, 0.3799, 0.818], ["Y", 0.5638, 0.3007, 0.7572], ["Y", 0.6726, 0.6446, 0.6383], ["O", 0.1632, 0.2986, 0.8453], ["O", 0.3253, 0.8171, 0.8003], ["Y", 0.7653, 0.3168, 0.6413], ["Y", 0.9959, 0.6406, 0.637], ["O", 0.5334, 0.0255, 0.9591], ["Er", 0.9424, 0.5896, 0.7574], ["Er", 0.2585, 0.4626, 0.7512], ["O", 0.1763, 0.2029, 0.6654], ["Y", 0.5402, 0.0731, 0.7042], ["O", 0.7509, 0.6725, 0.8509], ["Er", 0.1293, 0.4681, 0.9337], ["Er", 0.349, 0.9513, 0.6419], ["O", 0.4534, 0.4145, 0.8504], ["Er", 0.9006, 0.9827, 0.805], ["Y", 0.134, 0.1492, 0.9376], ["O", 0.7263, 0.3985, 0.8519], ["O", 0.8702, 0.7129, 0.7919], ["Y", 0.8348, 0.2307, 0.7602], ["O", 0.3527, 0.1436, 0.6157], ["O", 0.6408, 0.9371, 0.7045], ["O", 0.6473, 0.7892, 0.9037], ["O", 0.2579, 0.5268, 0.7081], ["O", 0.4626, 0.4542, 0.9085], ["O", 0.5172, 0.4894, 0.6122], ["Er", 0.312, 0.4473, 0.8766], ["O", 0.6545, 0.8255, 0.9583], ["O", 0.6008, 0.1095, 0.7529], ["Y", 0.311, 0.7684, 0.8745], ["O", 0.1931, 0.3567, 0.614], ["O", 0.85, 0.6837, 0.9624], ["O", 0.0087, 0.9822, 0.9043], ["O", 0.1462, 0.2988, 0.9055], ["Y", 0.6695, 0.5093, 0.6966], ["Y", 0.3266, 0.3104, 0.8161], ["O", 0.1245, 0.0334, 0.8006], ["O", 0.1341, 0.313, 0.9625], ["O", 0.8067, 0.1252, 0.9034], ["O", 0.8183, 0.1639, 0.6167], ["O", 0.6603, 0.8109, 0.6157], ["O", 0.8407, 0.6676, 0.9051], ["O", 0.7213, 0.5639, 0.7411], ["O", 0.4651, 0.3967, 0.6735], ["O", 0.2666, 0.4619, 0.7985], ["O", 0.7736, 0.3829, 0.7754], ["Er", 0.0134, 0.2318, 0.6405], ["O", 0.8866, 0.9584, 0.8502], ["Y", 0.3507, 0.3183, 0.6358], ["Y", 0.113, 0.7926, 0.809], ["Y", 0.6177, 0.9756, 0.9236], ["O", 0.3125, 0.1612, 0.9602], ["O", 0.6829, 0.3609, 0.9642], ["O", 0.2411, 0.2652, 0.7413], ["Y", 0.796, 0.3022, 0.8831], ["Er", 0.4247, 0.6909, 0.8037], ["O", 0.5619, 0.2928, 0.7126], ["Er", 0.0338, 0.4371, 0.7048], ["O", 0.183, 0.799, 0.6128], ["O", 0.9664, 0.4619, 0.9068], ["O", 0.067, 0.982, 0.7083]]}, "structure_after_r2scan": {"lattice_angstrom": [[9.567, 5.524, 0.0], [-9.567, 5.524, 0.0], [0.0, 0.0, 48.698]], "sites_fractional": [["Ga", 0.993, 0.4914, 0.576], ["Ga", 0.1696, 0.8308, 0.5771], ["Ga", 0.0054, 0.0045, 0.5811], ["Ga", 0.1686, 0.3332, 0.5772], ["Ga", 0.3337, 0.6665, 0.57], ["Ga", 0.3339, 0.1572, 0.5782], ["Ga", 0.5046, 0.5014, 0.5753], ["Ga", 0.6679, 0.8321, 0.5794], ["Ga", 0.5007, 0.9978, 0.5781], ["Ga", 0.668, 0.3352, 0.5683], ["Ga", 0.8386, 0.6746, 0.5764], ["Ga", 0.8319, 0.1638, 0.5793], ["N", 0.1624, 0.6592, 0.5628], ["N", 0.3358, 0.9957, 0.563], ["N", 0.172, 0.1675, 0.5642], ["N", 0.3359, 0.4999, 0.5628], ["N", 0.5029, 0.8327, 0.5632], ["N", 0.4971, 0.3294, 0.5627], ["N", 0.6695, 0.6691, 0.5631], ["N", 0.8344, 0.999, 0.5653], ["N", 0.6683, 0.1664, 0.5635], ["N", 0.8334, 0.505, 0.5616], ["N", 0.0068, 0.8398, 0.5639], ["N", 0.9987, 0.3278, 0.5636], ["Ga", 0.1648, 0.6662, 0.5224], ["Ga", 0.3336, 0.9997, 0.5234], ["Ga", 0.1666, 0.1656, 0.5242], ["Ga", 0.3329, 0.4983, 0.5224], ["Ga", 0.5027, 0.835, 0.5228], ["Ga", 0.4971, 0.332, 0.5223], ["Ga", 0.6678, 0.6682, 0.5233], ["Ga", 0.8345, 0.9998, 0.5247], ["Ga", 0.6674, 0.1644, 0.5227], ["Ga", 0.835, 0.5031, 0.5218], ["Ga", 0.0015, 0.836, 0.5239], ["Ga", 0.9995, 0.3316, 0.5236], ["N", 0.0, 0.5, 0.5097], ["N", 0.1667, 0.8333, 0.5097], ["N", 0.0, 0.0, 0.5097], ["N", 0.1667, 0.3333, 0.5097], ["N", 0.3333, 0.6667, 0.5097], ["N", 0.3333, 0.1667, 0.5097], ["N", 0.5, 0.5, 0.5097], ["N", 0.6667, 0.8333, 0.5097], ["N", 0.5, 0.0, 0.5097], ["N", 0.6667, 0.3333, 0.5097], ["N", 0.8333, 0.6667, 0.5097], ["N", 0.8333, 0.1667, 0.5097], ["Ga", 0.0, 0.5, 0.4695], ["Ga", 0.1667, 0.8333, 0.4695], ["Ga", 0.0, 0.0, 0.4695], ["Ga", 0.1667, 0.3333, 0.4695], ["Ga", 0.3333, 0.6667, 0.4695], ["Ga", 0.3333, 0.1667, 0.4695], ["Ga", 0.5, 0.5, 0.4695], ["Ga", 0.6667, 0.8333, 0.4695], ["Ga", 0.5, 0.0, 0.4695], ["Ga", 0.6667, 0.3333, 0.4695], ["Ga", 0.8333, 0.6667, 0.4695], ["Ga", 0.8333, 0.1667, 0.4695], ["N", 0.1667, 0.6667, 0.4563], ["N", 0.3333, 1.0, 0.4563], ["N", 0.1667, 0.1667, 0.4563], ["N", 0.3333, 0.5, 0.4563], ["N", 0.5, 0.8333, 0.4563], ["N", 0.5, 0.3333, 0.4563], ["N", 0.6667, 0.6667, 0.4563], ["N", 0.8333, 1.0, 0.4563], ["N", 0.6667, 0.1667, 0.4563], ["N", 0.8333, 0.5, 0.4563], ["N", 0.0, 0.8333, 0.4563], ["N", 1.0, 0.3333, 0.4563], ["Ga", 0.1667, 0.6667, 0.4162], ["Ga", 0.3333, 1.0, 0.4162], ["Ga", 0.1667, 0.1667, 0.4162], ["Ga", 0.3333, 0.5, 0.4162], ["Ga", 0.5, 0.8333, 0.4162], ["Ga", 0.5, 0.3333, 0.4162], ["Ga", 0.6667, 0.6667, 0.4162], ["Ga", 0.8333, 1.0, 0.4162], ["Ga", 0.6667, 0.1667, 0.4162], ["Ga", 0.8333, 0.5, 0.4162], ["Ga", 0.0, 0.8333, 0.4162], ["Ga", 1.0, 0.3333, 0.4162], ["N", 0.0, 0.5, 0.403], ["N", 0.1667, 0.8333, 0.403], ["N", 0.0, 0.0, 0.403], ["N", 0.1667, 0.3333, 0.403], ["N", 0.3333, 0.6667, 0.403], ["N", 0.3333, 0.1667, 0.403], ["N", 0.5, 0.5, 0.403], ["N", 0.6667, 0.8333, 0.403], ["N", 0.5, 0.0, 0.403], ["N", 0.6667, 0.3333, 0.403], ["N", 0.8333, 0.6667, 0.403], ["N", 0.8333, 0.1667, 0.403], ["Ga", 0.0, 0.5, 0.3628], ["Ga", 0.1667, 0.8333, 0.3628], ["Ga", 0.0, 0.0, 0.3628], ["Ga", 0.1667, 0.3333, 0.3628], ["Ga", 0.3333, 0.6667, 0.3628], ["Ga", 0.3333, 0.1667, 0.3628], ["Ga", 0.5, 0.5, 0.3628], ["Ga", 0.6667, 0.8333, 0.3628], ["Ga", 0.5, 0.0, 0.3628], ["Ga", 0.6667, 0.3333, 0.3628], ["Ga", 0.8333, 0.6667, 0.3628], ["Ga", 0.8333, 0.1667, 0.3628], ["N", 0.1667, 0.6667, 0.3497], ["N", 0.3333, 1.0, 0.3497], ["N", 0.1667, 0.1667, 0.3497], ["N", 0.3333, 0.5, 0.3497], ["N", 0.5, 0.8333, 0.3497], ["N", 0.5, 0.3333, 0.3497], ["N", 0.6667, 0.6667, 0.3497], ["N", 0.8333, 1.0, 0.3497], ["N", 0.6667, 0.1667, 0.3497], ["N", 0.8333, 0.5, 0.3497], ["N", 0.0, 0.8333, 0.3497], ["N", 1.0, 0.3333, 0.3497], ["H", 0.3333, 1.0, 0.3287], ["H", 0.1667, 0.1667, 0.3287], ["H", 0.3333, 0.5, 0.3287], ["H", 0.5, 0.8333, 0.3287], ["H", 0.6667, 0.6667, 0.3287], ["H", 0.6667, 0.1667, 0.3287], ["H", 0.8333, 0.5, 0.3287], ["H", 0.0, 0.8333, 0.3287], ["H", 1.0, 0.3333, 0.3287], ["Ga", 0.9983, 0.5021, 1.0], ["Ga", 0.167, 0.8333, 0.0063], ["Ga", 0.9958, 0.9992, 0.9992], ["Ga", 0.1643, 0.3324, 0.999], ["Ga", 0.3321, 0.6623, 0.9968], ["Ga", 0.3286, 0.1654, 0.9984], ["Ga", 0.4996, 0.499, 0.9996], ["Ga", 0.6604, 0.8298, 0.9958], ["Ga", 0.506, 0.0023, 0.9957], ["Ga", 0.6705, 0.3386, 0.0008], ["Ga", 0.8321, 0.6671, 0.9988], ["Ga", 0.8317, 0.1674, 0.0062], ["N", 0.1692, 0.667, 0.0131], ["N", 0.337, 0.0016, 0.0115], ["N", 0.163, 0.1644, 0.0128], ["N", 0.3312, 0.4975, 0.0128], ["N", 0.4974, 0.8321, 0.0111], ["N", 0.4968, 0.3298, 0.0129], ["N", 0.6665, 0.6692, 0.0123], ["N", 0.8269, 0.9964, 0.0123], ["N", 0.6655, 0.1683, 0.0136], ["N", 0.8358, 0.5054, 0.0142], ["N", 0.0, 0.8352, 0.0133], ["N", 0.9992, 0.335, 0.0136], ["Ga", 0.168, 0.6653, 0.0535], ["Ga", 0.3364, 0.0026, 0.0529], ["Ga", 0.1666, 0.1668, 0.0527], ["Ga", 0.3334, 0.5, 0.0525], ["Ga", 0.4998, 0.8329, 0.0515], ["Ga", 0.4992, 0.3333, 0.0528], ["Ga", 0.6664, 0.6673, 0.0523], ["Ga", 0.8316, 0.9972, 0.0532], ["Ga", 0.6648, 0.1668, 0.0536], ["Ga", 0.8337, 0.5012, 0.0534], ["Ga", 0.9982, 0.8331, 0.0536], ["Ga", 0.0016, 0.3348, 0.0538], ["N", 0.0, 0.5, 0.0665], ["N", 0.1667, 0.8333, 0.0665], ["N", 0.0, 0.0, 0.0665], ["N", 0.1667, 0.3333, 0.0665], ["N", 0.3333, 0.6667, 0.0665], ["N", 0.3333, 0.1667, 0.0665], ["N", 0.5, 0.5, 0.0665], ["N", 0.6667, 0.8333, 0.0665], ["N", 0.5, 0.0, 0.0665], ["N", 0.6667, 0.3333, 0.0665], ["N", 0.8333, 0.6667, 0.0665], ["N", 0.8333, 0.1667, 0.0665], ["Ga", 0.0, 0.5, 0.1067], ["Ga", 0.1667, 0.8333, 0.1067], ["Ga", 0.0, 0.0, 0.1067], ["Ga", 0.1667, 0.3333, 0.1067], ["Ga", 0.3333, 0.6667, 0.1067], ["Ga", 0.3333, 0.1667, 0.1067], ["Ga", 0.5, 0.5, 0.1067], ["Ga", 0.6667, 0.8333, 0.1067], ["Ga", 0.5, 0.0, 0.1067], ["Ga", 0.6667, 0.3333, 0.1067], ["Ga", 0.8333, 0.6667, 0.1067], ["Ga", 0.8333, 0.1667, 0.1067], ["N", 0.1667, 0.6667, 0.1198], ["N", 0.3333, 1.0, 0.1198], ["N", 0.1667, 0.1667, 0.1198], ["N", 0.3333, 0.5, 0.1198], ["N", 0.5, 0.8333, 0.1198], ["N", 0.5, 0.3333, 0.1198], ["N", 0.6667, 0.6667, 0.1198], ["N", 0.8333, 1.0, 0.1198], ["N", 0.6667, 0.1667, 0.1198], ["N", 0.8333, 0.5, 0.1198], ["N", 0.0, 0.8333, 0.1198], ["N", 1.0, 0.3333, 0.1198], ["Ga", 0.1667, 0.6667, 0.16], ["Ga", 0.3333, 1.0, 0.16], ["Ga", 0.1667, 0.1667, 0.16], ["Ga", 0.3333, 0.5, 0.16], ["Ga", 0.5, 0.8333, 0.16], ["Ga", 0.5, 0.3333, 0.16], ["Ga", 0.6667, 0.6667, 0.16], ["Ga", 0.8333, 1.0, 0.16], ["Ga", 0.6667, 0.1667, 0.16], ["Ga", 0.8333, 0.5, 0.16], ["Ga", 0.0, 0.8333, 0.16], ["Ga", 1.0, 0.3333, 0.16], ["N", 0.0, 0.5, 0.1731], ["N", 0.1667, 0.8333, 0.1731], ["N", 0.0, 0.0, 0.1731], ["N", 0.1667, 0.3333, 0.1731], ["N", 0.3333, 0.6667, 0.1731], ["N", 0.3333, 0.1667, 0.1731], ["N", 0.5, 0.5, 0.1731], ["N", 0.6667, 0.8333, 0.1731], ["N", 0.5, 0.0, 0.1731], ["N", 0.6667, 0.3333, 0.1731], ["N", 0.8333, 0.6667, 0.1731], ["N", 0.8333, 0.1667, 0.1731], ["Ga", 0.0, 0.5, 0.2133], ["Ga", 0.1667, 0.8333, 0.2133], ["Ga", 0.0, 0.0, 0.2133], ["Ga", 0.1667, 0.3333, 0.2133], ["Ga", 0.3333, 0.6667, 0.2133], ["Ga", 0.3333, 0.1667, 0.2133], ["Ga", 0.5, 0.5, 0.2133], ["Ga", 0.6667, 0.8333, 0.2133], ["Ga", 0.5, 0.0, 0.2133], ["Ga", 0.6667, 0.3333, 0.2133], ["Ga", 0.8333, 0.6667, 0.2133], ["Ga", 0.8333, 0.1667, 0.2133], ["N", 0.1667, 0.6667, 0.2265], ["N", 0.3333, 1.0, 0.2265], ["N", 0.1667, 0.1667, 0.2265], ["N", 0.3333, 0.5, 0.2265], ["N", 0.5, 0.8333, 0.2265], ["N", 0.5, 0.3333, 0.2265], ["N", 0.6667, 0.6667, 0.2265], ["N", 0.8333, 1.0, 0.2265], ["N", 0.6667, 0.1667, 0.2265], ["N", 0.8333, 0.5, 0.2265], ["N", 0.0, 0.8333, 0.2265], ["N", 1.0, 0.3333, 0.2265], ["H", 0.3333, 1.0, 0.2474], ["H", 0.1667, 0.1667, 0.2474], ["H", 0.3333, 0.5, 0.2474], ["H", 0.5, 0.8333, 0.2474], ["H", 0.6667, 0.6667, 0.2474], ["H", 0.6667, 0.1667, 0.2474], ["H", 0.8333, 0.5, 0.2474], ["H", 0.0, 0.8333, 0.2474], ["H", 1.0, 0.3333, 0.2474], ["O", 0.636, 0.6893, 0.6822], ["Er", 0.6406, 0.7587, 0.8533], ["Y", 0.9759, 0.1456, 0.8752], ["O", 0.5128, 0.9889, 0.6145], ["Y", 0.5087, 0.3205, 0.9406], ["O", 0.1336, 0.8096, 0.8547], ["O", 0.5051, 0.4933, 0.9623], ["Er", 0.6866, 0.6887, 0.7686], ["O", 0.0405, 0.4423, 0.7535], ["O", 0.7719, 0.5154, 0.6578], ["O", 0.4691, 0.6568, 0.7582], ["O", 0.3301, 0.0497, 0.6839], ["Er", 0.775, 0.5046, 0.8157], ["O", 0.3209, 0.6326, 0.9599], ["Y", 0.1226, 0.0372, 0.757], ["O", 0.427, 0.8316, 0.6625], ["O", 0.9914, 0.6024, 0.7125], ["Er", 0.9595, 0.8208, 0.8718], ["Y", 0.1529, 0.8311, 0.7078], ["O", 0.9563, 0.3661, 0.6638], ["O", 0.4193, 0.7124, 0.8472], ["O", 0.0087, 0.5135, 0.9633], ["Er", 0.3166, 0.2287, 0.7006], ["Y", 0.6508, 0.5025, 0.8802], ["O", 0.9406, 0.2985, 0.8532], ["O", 0.1318, 0.8312, 0.7555], ["Y", 0.454, 0.735, 0.6994], ["Er", 0.6478, 0.9632, 0.6475], ["O", 0.0992, 0.8226, 0.6642], ["O", 0.9282, 0.1851, 0.7959], ["O", 0.3005, 0.6021, 0.9035], ["Er", 0.833, 0.8255, 0.9329], ["O", 0.5668, 0.4545, 0.793], ["O", 0.6503, 0.7937, 0.8075], ["O", 0.4531, 0.9343, 0.8957], ["O", 0.8471, 0.925, 0.7571], ["Y", 0.3812, 0.9449, 0.762], ["O", 0.8987, 0.2084, 0.7201], ["O", 0.3503, 0.1194, 0.7641], ["O", 0.8715, 0.0212, 0.6659], ["O", 0.9348, 0.4656, 0.6113], ["Er", 0.8544, 0.5214, 0.9367], ["O", 0.9729, 0.9907, 0.9621], ["O", 0.0048, 0.5591, 0.8102], ["O", 0.364, 0.8659, 0.7203], ["O", 0.619, 0.1378, 0.6623], ["O", 0.8532, 0.6961, 0.6138], ["Er", 0.8446, 0.9998, 0.7119], ["Er", 0.4792, 0.628, 0.9337], ["O", 0.025, 0.0391, 0.6178], ["Er", 0.0463, 0.986, 0.6611], ["O", 0.6747, 0.3693, 0.9104], ["Er", 0.052, 0.3825, 0.8171], ["Y", 0.5661, 0.3118, 0.7585], ["Y", 0.6661, 0.6464, 0.639], ["O", 0.188, 0.3014, 0.8451], ["O", 0.3199, 0.8225, 0.7989], ["Y", 0.7699, 0.3207, 0.6423], ["Y", 0.992, 0.6491, 0.6371], ["O", 0.5472, 0.0302, 0.9599], ["Er", 0.9372, 0.5865, 0.7569], ["Er", 0.2589, 0.4672, 0.751], ["O", 0.1723, 0.2071, 0.6658], ["Y", 0.5358, 0.0793, 0.7036], ["O", 0.7792, 0.6658, 0.8488], ["Er", 0.1304, 0.4693, 0.9339], ["Er", 0.3456, 0.956, 0.6424], ["O", 0.4871, 0.5027, 0.8507], ["Er", 0.8803, 0.9723, 0.8043], ["Y", 0.1331, 0.1493, 0.9372], ["O", 0.6996, 0.3795, 0.8524], ["O", 0.8717, 0.6946, 0.7892], ["Y", 0.8334, 0.2299, 0.7612], ["O", 0.3536, 0.1457, 0.6158], ["O", 0.6387, 0.9457, 0.701], ["O", 0.6419, 0.7705, 0.9022], ["O", 0.2539, 0.5331, 0.7092], ["O", 0.4557, 0.4397, 0.9081], ["O", 0.5119, 0.4904, 0.6124], ["Er", 0.3076, 0.4435, 0.879], ["O", 0.6521, 0.8188, 0.9573], ["O", 0.6005, 0.1192, 0.7508], ["Y", 0.3018, 0.7689, 0.875], ["O", 0.1831, 0.3518, 0.6144], ["O", 0.8508, 0.6864, 0.9619], ["O", 0.0024, 0.9834, 0.9041], ["O", 0.1371, 0.2954, 0.9056], ["Y", 0.6594, 0.5066, 0.6966], ["Y", 0.3702, 0.367, 0.8175], ["O", 0.0792, 0.9872, 0.8006], ["O", 0.1312, 0.3123, 0.9623], ["O", 0.796, 0.1222, 0.9004], ["O", 0.8154, 0.163, 0.6173], ["O", 0.6549, 0.8147, 0.6168], ["O", 0.8484, 0.6732, 0.905], ["O", 0.7213, 0.5551, 0.7402], ["O", 0.4578, 0.3995, 0.673], ["O", 0.2733, 0.4769, 0.7984], ["O", 0.7761, 0.3838, 0.7764], ["Er", 0.0061, 0.224, 0.6413], ["O", 0.866, 0.946, 0.8502], ["Y", 0.344, 0.3175, 0.6355], ["Y", 0.1061, 0.7942, 0.8088], ["Y", 0.613, 0.9712, 0.9231], ["O", 0.313, 0.162, 0.9603], ["O", 0.6889, 0.3663, 0.9644], ["O", 0.2437, 0.2729, 0.7403], ["Y", 0.8037, 0.3111, 0.8828], ["Er", 0.4217, 0.704, 0.8025], ["O", 0.5375, 0.2888, 0.7141], ["Er", 0.0311, 0.4312, 0.706], ["O", 0.1823, 0.8045, 0.6135], ["O", 0.9718, 0.469, 0.9078], ["O", 0.0636, 0.9858, 0.7094]]}, "definitions": "The barrier for holes is the channel's valence edge less the insulator's, and that for electrons is the insulator's conduction edge less the channel's. By our own rule, the glass's valence edge passes over one filled level for every 20 anions, which in oxides usually puts it 0.2 to 0.7 eV under the highest, and with nitrogen can put it further. Its conduction edge passes over up to as many empty levels that are spread over fewer than ten atoms.", "run_times": ["r²SCAN and HSE06 on the channel's crystal in our DFT code (4 atoms): 11 s on 16 vCPUs (Intel Xeon).", "melt, quench and vibrations of the glass with PET-MAD, 6 runs (100 atoms): 722 to 1,623 s each on 4 vCPUs (Intel Xeon).", "r²SCAN relaxation of the glass in our DFT code, 6 runs (100 atoms): 269 to 690 s each on 16 vCPUs (Intel Xeon).", "levels of the glass in our DFT code, once with HSE06 and twice with dielectric-dependent PBE0, 6 runs (100 atoms): 216 to 736 s each on 16 vCPUs (AMD EPYC, Intel Xeon).", "melt and quench of the insulator on the channel with PET-MAD, 10 runs (282 atoms): 687 to 2,097 s each on 16 vCPUs (AMD EPYC, Intel Xeon).", "r²SCAN relaxation of the stack in our DFT code, 10 runs (372 atoms): 693 to 1,261 s each on 16 vCPUs (Intel Xeon)."]}